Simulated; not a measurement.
{"formula": "Ti8C5", "space_group": "R-3m", "property": "electric field gradients and quadrupole couplings", "method": {"name": "r²SCAN", "program": "dft", "known_error": "In our tests on 74 crystals, 83 quadrupole couplings of various elements lay typically 10% from the measured ones, and within 25% four times in five, though small ones can be far off."}, "notes": ["The gradients are for atoms at rest. Vzz is the tensor's principal value of largest size. A coupling is the size of eQVzz/h, for the isotope's tabulated quadrupole moment Q (Stone, IAEA, INDC(NDS)-0833, 2021). A site's number counts its element's sites in the structure's order.", "At C1, C2 and C3, a coarser mesh of k-points may change the gradient by up to a quarter, or by 0.04 × 10²¹ V/m² where it is small."], "caution": "The crystal's structure or ground state is in some doubt; see the notes after the results.", "values": {"sites": {"Ti1": {"Vzz_1e21_V_per_m2": 0.95, "asymmetry": 0.0, "Vzz_axis": "along c", "isotope": "49Ti", "quadrupole_coupling_size_MHz": 5.67, "highest_NQR_line_MHz": 1.21}, "Ti2": {"Vzz_1e21_V_per_m2": -4.2, "asymmetry": 0.2, "Vzz_axis": "towards a neighbouring C", "isotope": "49Ti", "quadrupole_coupling_size_MHz": 25.1, "highest_NQR_line_MHz": 5.35}, "C1": {"Vzz_1e21_V_per_m2": -0.47, "asymmetry": 0.0}, "C2": {"Vzz_1e21_V_per_m2": 0.87, "asymmetry": 0.0}, "C3": {"Vzz_1e21_V_per_m2": 0.37, "asymmetry": 0.28}}}, "structure": {"cell": {"a": 6.121, "c": 14.852}, "sites": [["Ti", "6c", 0, 0, 0.2442], ["Ti", "18h", 0.162, 0.838, 0.0877], ["C", "3a", 0, 0, 0], ["C", "3b", 0, 0, 0.5], ["C", "9d", 0.5, 0, 0.5]], "relaxed_in": "r²SCAN", "starting_structure": "a calculated one from the Materials Project"}, "ground_state": {"method": "r²SCAN", "program": "dft", "energy_above_hull_meV_per_atom": 21, "magnetic_order": "none"}, "notes_on_the_results": {"notes": ["The remaining notes are on the crystal's structure and ground state.", "Learned potentials relaxed some other structures of this formula and put them higher, and DFT didn't calculate them, so one may still be lower."]}, "run_times": {"this_property": ["r²SCAN single point with electric field gradients (13 atoms, 11×11×11 k-mesh): 6 s on 16 vCPUs (AMD EPYC).", "r²SCAN single point with electric field gradients (13 atoms, 8×8×8 k-mesh): 9 s on 4 vCPUs (AMD EPYC).", "Together these used 2.2 vCPU-minutes."]}}